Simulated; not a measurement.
{"formula": "Pd6Si", "space_group": "Cmcm", "property": "plasma frequency and Fermi velocity", "method": {"name": "r²SCAN", "program": "The DFT code and BoltzTraP2 26.3.1", "known_error": "In our tests on 28 metals, its plasma frequencies missed the measured ones by 13% in the median and were mostly too high, most of all in the magnets Fe and FeSn, at 1.7 and 2.6 times the measured."}, "notes": ["BoltzTraP2 interpolated the bands from 1193 irreducible k-points. The sums over the Fermi surface are at 300 K, without spin–orbit coupling. The plasma frequency is Drude's, unscreened. All electrons are taken to have one mean free path λ, which isn't calculated. Correlations that make electrons heavier are left out."], "structure": {"cell": {"a": 7.686, "b": 6.396, "c": 8.407}, "sites": [["Pd", "8e", 0.1813, 0, 0], ["Pd", "8f", 0, 0.3422, 0.0953], ["Pd", "8g", 0.175, 0.7065, 0.25], ["Si", "4c", 0, 0.0201, 0.25]], "relaxed_in": "r²SCAN", "starting_structure": "a calculated one from the Alexandria database"}, "values": {"plasma_frequency_eV": 3.51, "rms_fermi_velocity_1e5_m_per_s": 4.01, "resistivity_times_mean_free_path_1e-16_ohm_m2": 16.8, "lowest_plasma_frequency_eV": 3.05, "highest_plasma_frequency_eV": 3.99, "resistivity_times_mean_free_path_along_best_axis_1e-16_ohm_m2": 12.9, "resistivity_times_mean_free_path_along_worst_axis_1e-16_ohm_m2": 22.1}, "ground_state": {"method": "r²SCAN", "program": "dft", "energy_above_hull_meV_per_atom": 44, "magnetic_order": "none"}, "notes_on_the_results": {"notes": ["The plasma frequency is 3.99 eV along c, 3.42 along a and 3.05 along b, with a root mean square of 3.51. On their own k-mesh, these sums have 0.43 states per eV and atom at the Fermi level.", "The resistivity times λ is 12.9 × 10⁻¹⁶ Ω m² along c, 17.9 along a and 22.1 along b, with a harmonic mean of 16.8."]}, "run_times": {"this_property": ["r²SCAN single point with band energies, 8 runs (14 atoms, 216 k-points): from 13 s (bands at 80 k-points) to 37 s (bands at 597 k-points) on 16 vCPUs (AMD EPYC), summing to 3.5 min.", "BoltzTraP2, band interpolation and Boltzmann transport, 4 runs (14 atoms, 10 bands): from 5 s (448 irreducible k-points) to 11 s (1,193 irreducible k-points) on 4 vCPUs (AMD EPYC), summing to 28 s.", "Together these used 58 vCPU-minutes."]}}